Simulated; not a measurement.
{"material": "amorphous Sn₄₅Zn₃₆In₁₉ oxide", "family": "amorphous oxide semiconductors", "design": {"base": "Sn", "second": "In", "second_percent": 19, "third": "Zn", "third_percent": 36, "fourth": null, "fourth_percent": 0}, "nominal_atomic_percent": {"In": 7.47, "O": 60.71, "Sn": 17.68, "Zn": 14.15}, "method": "One cell of this glass, which learned potentials quenched from the melt and DFT then relaxed. One cell's values scatter about the glass's. Springs kept the hot anions from pairing. So fast a quench leaves more disorder than a real glass has, and the composition may really crystallise or unmix. VASP then calculated the cells in r²SCAN+rVV10 at one k-point, without spin. A cell counts as relaxed if no force is over 0.15 eV/Å. A learned potential proposes how the ions follow a strain or a field, and directions in which it slides are pinned. That can leave one cell's modulus a fifth too high. The moduli are Voigt's averages, an upper bound. Neighbours are counted within 1.32 times the cation's usual distance to its three nearest anions, and their means are over the cations. The mean bond length averages each kind of bond's median. The formation energy is from the elements' crystals and molecules, whose runs had their own cutoff and k-meshes, with no correction. The electrons' responses are plain r²SCAN's. ε∞ is from our DFT code, by perturbation theory on a 3×3×3 mesh, with the cells as VASP had relaxed them. The ions' part of κ is VASP's, with Born charges from a finite field at one k-point. The spectrum is VASP's, of independent electrons on a 3×3×3 mesh, with the empty bands raised by HSE06's shift. Tauc's line is fitted where α is 30,000 to 200,000 per cm, and no gap is given where it ends well below the cells' lowest transitions. The index is at 633 nm, from our DFT code's ε∞, with that spectrum's dispersion.", "check_against_measurements": {"summary": "Against measurements on dense films and bulk glasses of oxides and oxynitrides, this method's mean error, and its root-mean-square error in a change, were: density 1% low and 5% (45 cases); Young's modulus 18% low and 21% (29 cases); index 1% high and 3% (34 cases); dielectric constant κ 3% low and 37% (76 cases); Tauc gap 13% low and 23% (31 cases, and 1 with no value). Over amorphous materials of all sorts, they were 1% high and 2% for 50 bond lengths, and 1% high and 13% for 53 coordination numbers. No formation energy or thermal conductivity was compared. Those cases had ε∞ from VASP's finite field at one k-point, so the index and κ with our DFT code's ε∞ haven't been compared with measurements.", "properties": {"density": {"bar": "met", "least_change_taken_as_resolved": "12%"}, "Young's modulus": {"bar": "missed, with an error in a change of 21% (23% among films), against a bar of 11% and 64% for predicting no change", "least_change_taken_as_resolved": "26%"}, "refractive index": {"bar": "missed, with an error in a change of 4.1% among films, against a bar of 3.5% and 19% for predicting no change", "least_change_taken_as_resolved": "7%"}, "dielectric constant κ": {"bar": "missed, with an error in a change of 37% (45% among films), against a bar of 15% and 90% for predicting no change", "least_change_taken_as_resolved": "57%"}, "mean bond length": {"bar": "missed, with an error in a change of 2.7% among films, against a bar of 2% and 22% for predicting no change", "least_change_taken_as_resolved": "4%"}, "mean coordination number": {"bar": "missed, with an error in a change of 13% (15% among films), against a bar of 10% and 69% for predicting no change", "least_change_taken_as_resolved": "17%"}}}, "atoms_in_the_cell": {"In": 6, "O": 59, "Sn": 18, "Zn": 14}, "density_g_per_cm3": 6.379, "youngs_modulus_gpa": 110.635, "mean_coordination": 5.368, "mean_bond_length_angstrom": 2.069, "formation_energy_ev_per_atom": -1.706, "static_dielectric_constant": 15.407, "refractive_index": 2.147, "bulk_modulus_gpa": 108.825, "shear_modulus_gpa": 41.575, "electronic_dielectric_constant": 4.35, "hse06_gap_between_levels_at_gamma_ev": 2.367, "failures": [], "structure_from_the_learned_potential": {"cubic_cell_side_angstrom": 10.679, "positions_angstrom": {"In": [[9.792, 10.192, 7.35], [9.686, 9.287, 1.974], [1.828, 4.728, 0.254], [2.318, 1.628, 5.187], [6.593, 3.507, 7.32], [4.462, 9.258, 4.794]], "O": [[5.764, 6.627, 2.963], [3.62, 3.216, 4.568], [8.315, 4.802, 2.349], [8.964, 10.272, 3.596], [7.534, 10.101, 9.071], [4.942, 9.518, 1.747], [8.265, 7.544, 3.151], [0.086, 0.118, 0.988], [1.82, 3.061, 1.795], [10.356, 5.72, 9.972], [0.763, 5.693, 1.885], [2.38, 1.247, 7.232], [6.196, 1.921, 6.011], [2.034, 8.721, 0.787], [5.396, 3.921, 8.922], [3.329, 6.267, 0.942], [5.221, 9.4, 7.01], [0.019, 6.27, 6.979], [7.645, 9.694, 1.11], [10.21, 8.882, 5.726], [8.992, 2.46, 0.387], [10.399, 0.765, 8.945], [4.171, 0.659, 4.432], [4.831, 6.542, 8.722], [8.705, 4.922, 5.091], [2.868, 8.519, 3.63], [9.718, 2.38, 2.98], [5.842, 5.227, 6.467], [3.094, 5.656, 3.489], [2.921, 4.91, 6.614], [4.826, 0.98, 8.509], [2.175, 6.077, 9.25], [2.941, 3.304, 9.545], [6.597, 1.769, 0.027], [1.624, 8.845, 8.506], [0.396, 8.144, 3.138], [7.892, 10.083, 6.402], [2.315, 0.436, 9.734], [8.525, 4.305, 7.675], [4.533, 7.241, 5.603], [6.597, 7.312, 0.299], [6.373, 9.271, 3.956], [9.797, 8.602, 8.834], [0.492, 3.112, 10.329], [0.263, 3.457, 7.886], [7.49, 7.05, 8.357], [4.162, 1.228, 0.956], [7.791, 1.837, 8.051], [5.816, 4.328, 4.014], [6.681, 1.934, 2.733], [0.88, 3.568, 4.88], [9.475, 7.817, 0.564], [7.461, 7.205, 5.687], [5.343, 3.953, 0.957], [7.798, 4.631, 10.395], [10.215, 1.208, 6.142], [4.162, 9.175, 9.589], [2.675, 9.579, 6.056], [1.163, 0.401, 3.987]], "Sn": [[1.228, 9.195, 4.666], [4.222, 5.258, 5.16], [4.744, 2.427, 10.121], [9.477, 4.026, 9.458], [7.286, 3.334, 1.268], [8.206, 8.91, 4.804], [3.455, 10.112, 0.55], [6.499, 8.286, 2.103], [8.002, 8.347, 9.922], [1.405, 2.039, 8.788], [0.131, 2.046, 1.385], [0.551, 7.121, 8.666], [7.347, 5.788, 3.932], [5.379, 2.243, 4.208], [3.271, 10.116, 7.98], [5.853, 7.256, 7.122], [6.478, 0.316, 7.501], [2.059, 7.249, 2.285]], "Zn": [[8.782, 6.102, 6.783], [0.649, 9.891, 9.976], [1.026, 4.697, 6.473], [4.638, 5.327, 2.073], [9.846, 3.955, 3.991], [9.561, 6.058, 1.309], [3.54, 7.379, 9.955], [9.951, 1.025, 4.306], [6.181, 0.446, 1.501], [3.686, 4.912, 8.344], [6.291, 5.697, 9.802], [9.353, 2.627, 6.919], [8.313, 1.051, 9.842], [2.001, 4.058, 3.384]]}}, "structure_relaxed_by_dft": {"cubic_cell_side_angstrom": 10.684, "positions_angstrom": {"In": [[9.822, 10.194, 7.346], [9.683, 9.288, 1.983], [1.837, 4.732, 0.259], [2.317, 1.625, 5.206], [6.601, 3.509, 7.321], [4.466, 9.261, 4.795]], "O": [[5.759, 6.634, 2.967], [3.626, 3.217, 4.587], [8.3, 4.816, 2.327], [8.965, 10.282, 3.606], [7.509, 10.107, 9.095], [4.932, 9.508, 1.75], [8.27, 7.552, 3.147], [0.098, 0.114, 1.009], [1.824, 3.05, 1.789], [10.318, 5.756, 9.935], [0.749, 5.698, 1.857], [2.378, 1.249, 7.252], [6.203, 1.915, 6.011], [2.02, 8.722, 0.792], [5.393, 3.915, 8.919], [3.33, 6.279, 0.945], [5.232, 9.397, 7.024], [0.027, 6.281, 6.961], [7.645, 9.703, 1.119], [10.222, 8.878, 5.722], [8.99, 2.44, 0.403], [10.4, 0.765, 8.957], [4.172, 0.659, 4.436], [4.832, 6.551, 8.729], [8.719, 4.935, 5.076], [2.875, 8.508, 3.633], [9.73, 2.402, 2.985], [5.842, 5.229, 6.476], [3.083, 5.655, 3.493], [2.929, 4.934, 6.623], [4.823, 0.979, 8.51], [2.164, 6.083, 9.262], [2.937, 3.306, 9.561], [6.593, 1.773, 0.019], [1.614, 8.866, 8.495], [0.394, 8.138, 3.145], [7.908, 10.078, 6.421], [2.307, 0.444, 9.763], [8.534, 4.304, 7.655], [4.53, 7.248, 5.613], [6.615, 7.308, 0.304], [6.377, 9.274, 3.961], [9.793, 8.61, 8.82], [0.475, 3.145, 10.342], [0.274, 3.458, 7.891], [7.497, 7.05, 8.364], [4.165, 1.231, 0.966], [7.8, 1.834, 8.051], [5.821, 4.334, 4.017], [6.677, 1.941, 2.727], [0.904, 3.548, 4.895], [9.491, 7.835, 0.551], [7.46, 7.208, 5.684], [5.348, 3.965, 0.946], [7.8, 4.611, 10.382], [10.244, 1.201, 6.14], [4.149, 9.189, 9.607], [2.678, 9.586, 6.063], [1.179, 0.397, 3.981]], "Sn": [[1.235, 9.198, 4.664], [4.226, 5.269, 5.16], [4.743, 2.426, 10.125], [9.479, 4.04, 9.441], [7.291, 3.329, 1.262], [8.208, 8.915, 4.812], [3.441, 10.121, 0.569], [6.497, 8.289, 2.103], [8.008, 8.352, 9.921], [1.4, 2.04, 8.814], [0.122, 2.047, 1.383], [0.549, 7.133, 8.654], [7.354, 5.79, 3.92], [5.384, 2.241, 4.209], [3.272, 10.128, 7.991], [5.86, 7.259, 7.13], [6.483, 0.314, 7.507], [2.051, 7.241, 2.29]], "Zn": [[8.794, 6.108, 6.769], [0.642, 9.883, 9.998], [1.039, 4.699, 6.474], [4.643, 5.328, 2.07], [9.885, 3.97, 4.004], [9.543, 6.061, 1.285], [3.539, 7.383, 9.96], [9.963, 1.033, 4.299], [6.182, 0.442, 1.494], [3.692, 4.912, 8.354], [6.284, 5.691, 9.818], [9.372, 2.614, 6.927], [8.32, 1.044, 9.85], [2.036, 4.019, 3.39]]}}, "run_times": ["r²SCAN response to a field in our DFT code, 4 runs (97 to 104 atoms): 27 to 36 s each on one H100."]}